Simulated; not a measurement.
{"formula": "La2Ir4GaAs3", "space_group": "P-4m2", "property": "Bader charges", "method": {"name": "r²SCAN, with Bader's analysis of the density", "program": "our DFT code", "known_error": "In our tests on over 100 crystals, our DFT code's and VASP's mean charges of an element differed by 0.01 e in the median, and by about 0.3 e at most, in perchlorates, where our DFT code's match a calculation with all the electrons."}, "notes": ["Sites are numbered by element in the order of the structure's list, and are given only where an element's atoms differ by 0.05 e or more.", "A Bader charge is not an oxidation state: in a salt it's usually smaller, and in an alloy it also counts how the atoms share the space.", "Our own script averages the atoms' charges, and gives any maximum of the density on a bond between two like atoms of a non-metal or metalloid to those atoms.", "Electrons between the atoms, as in an electride, count as an atom's unless the density has a maximum there.", "The values leave out spin–orbit coupling."], "structure": {"cell": {"a": 4.245, "c": 10.308}, "sites": [["La", "2g", 0, 0.5, 0.2546], ["Ir", "1a", 0, 0, 0], ["Ir", "1b", 0.5, 0.5, 0], ["Ir", "2g", 0, 0.5, 0.628], ["Ga", "1c", 0.5, 0.5, 0.5], ["As", "1d", 0, 0, 0.5], ["As", "2g", 0, 0.5, 0.864]], "relaxed_in": "r²SCAN", "starting_structure": "a calculated one from the Alexandria database"}, "values": {"mean_charges_e": {"La": 1.61, "Ir": -0.85, "Ga": 0.51, "As": -0.11}, "charges_of_unlike_sites_e": {"Ir1": -0.57, "Ir2": -0.57, "Ir3": -1.13}, "mean_basin_volumes_Å3": {"La": 20.0, "Ir": 21.0, "Ga": 12.8, "As": 16.4}}, "ground_state": {"method": "r²SCAN", "program": "our DFT code", "energy_above_hull_meV_per_atom": 30, "magnetic_order": "none"}, "run_times": {"this_property": ["Our DFT code, r²SCAN single point with Bader charges (10 atoms, 486 k-points): 48 s on 4 vCPUs (AMD EPYC)."]}}